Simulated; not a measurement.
{"formula": "MgZn3Se4", "space_group": "P-43m", "property": "a dopant's or impurity's charge states, levels and formation energy", "of": {"defect": "Co on Zn's site"}, "series": ["Guests on Zn's site in MgZn3Se4 (P-43m)", "Co on Zn's site in different crystals"], "results": {"r²SCAN": {"method": {"name": "r²SCAN supercell at one k-point, searched from several starting structures in PBEsol, corrected for its size, and set against HSE06's band edges", "program": "VASP 6.6.1 for the supercells and the alignment of the band edges, and our DFT code for the host's permittivities, gap in HSE06 and competing phases, with our own scripts for the search, the relaxations and the size correction", "known_error": "As it's run here, against 45 measured levels of 3d metals on a site (19 in Si or Ge), this method was 0.21 eV off on average, or 17% of the gap (101% at worst), and mostly too high, where guessing mid-gap is 24% off. Any that it didn't find in the gap (8) count as at its edge. That missed our pass mark, since it often mistook the change from one guest to another. As it's run here, 30 levels of 3d metals were 0.19 eV from measured ones on average, or 22% of their mean depth, and mostly too high. Any that it didn't find in the gap (1) count as at its edge. The tests of the method as it's run here weren't blind: the calculation, and our rules for which values count, were refined after results on those cases had been seen, though nothing was fitted to them. With earlier builds and no larger supercell, a blind test passed our mark on 28 levels of Ti to Cu, nearly all in tetrahedral semiconductors, whose depths were 0.18 eV from measured ones on average (21% of the mean depth), though both in gaps of over 3.5 eV were 0.8 eV too high. Formation energies were checked only for 8 interstitial 3d metals in Si, and were 0.43 eV (16%) from measured ones on average, and mostly too low.", "formation_energies": "They are VASP's, all lowered by 0.02 eV, which is our DFT code's difference from it on single points at a charge of 0, each with its own elements. That is because VASP's PAW files here are lighter."}, "values": {"host_band_gap_in_HSE06_eV": 2.64, "stable_charges": [1, 0, -1], "transition_levels": [{"charges": "+1/0", "above_valence_band_eV": 0.06, "below_conduction_band_eV": 2.58}, {"charges": "0/-1", "above_valence_band_eV": 2.47, "below_conduction_band_eV": 0.17}], "formation_energy_with_fermi_level_at_valence_band_top_eV": {"+1": 0.04, "0": 0.1, "-1": 2.57}, "formation_energy_with_fermi_level_in_mid_gap_eV": 0.1, "growth_for_these_energies": {"favours_the_defect": "most", "chemical_potentials_from_elements_at_0_K_eV": {"Co": 0.0, "Zn": -1.05}, "in_equilibrium_with": ["the phases into which the crystal would decompose, in its place", "solid CoSe (structure by analogy)", "solid ZnSe from the Materials Project"]}, "unpaired_electrons": {"+1": 4, "0": 3, "-1": 2}, "capture_of_a_carrier": {"charge_before": -1, "captures": "hole", "zero_phonon_line_eV": 2.47, "relaxation_energy_eV": 0.23, "mean_phonon_energy_meV": 25, "huang_rhys_factor": 9.3, "classical_barrier_to_nonradiative_capture_eV": 5.43, "emission_peak_if_radiative_eV": 2.24, "emission_width_at_300_K_eV": 0.27}}, "bader_charges": {"method": "Bader's partition of r²SCAN's density in our DFT code, on VASP's structures and spins, in units of e. They are usually much smaller than formal charges.", "by_the_cell's_charge": {"+1": {"guest": 0.91, "atom_that_it_replaces": 0.84, "nearest_neighbours": [{"element": "Se", "count": 4, "mean_charge": -0.95, "in_the_perfect_crystal": -1.04}]}, "0": {"guest": 0.85, "atom_that_it_replaces": 0.84, "nearest_neighbours": [{"element": "Se", "count": 4, "mean_charge": -1.04, "in_the_perfect_crystal": -1.04}]}, "−1": {"guest": 0.54, "atom_that_it_replaces": 0.84, "nearest_neighbours": [{"element": "Se", "count": 4, "mean_charge": -1.07, "in_the_perfect_crystal": -1.04}]}}}, "second_code": {"method": "Our DFT code repeated the stable states in r²SCAN as single points on VASP's structures and spins, with its own PAW files and its own energies of the elements. It then searched each for a lower electronic state, with the spin free and the atoms held. The structures, the band edges, any change in a larger supercell and any hydrogen-like estimate are taken from the first calculation, so those aren't checked.", "levels_above_valence_band": {"(+1/0)": {"VASP_eV": 0.06, "dft_eV": 0.06, "difference_as_percent_of_the_gap": 0.0}, "(0/−1)": {"VASP_eV": 2.47, "dft_eV": 2.48, "difference_as_percent_of_the_gap": 0.4}}, "formation_energy_from_the_elements_in_mid_gap": {"VASP_eV": 1.17, "dft_eV": 1.15, "difference_as_percent": -1.5}, "search_by_charge": {"+1": "It found no state more than 0.05 eV lower.", "0": "It found no state more than 0.05 eV lower.", "−1": "It found no state more than 0.05 eV lower."}}}, "HSE06": {"method": {"name": "HSE06 supercell at one k-point, with the atoms relaxed from where r²SCAN left them after a search in PBEsol, and corrected for its size", "program": "Our DFT code, after the semilocal runs in VASP 6.6.1, with our own scripts for the search, the relaxations and the size correction", "known_error": "As it's run here, against 45 measured levels of 3d metals on a site (19 in Si or Ge), this method was 0.18 eV off on average, or 16% of the gap (101% at worst), where guessing mid-gap is 24% off. Any that it didn't find in the gap (7) count as at its edge. That missed our pass mark, since it often mistook the change from one guest to another. As it's run here, 30 levels of 3d metals were 0.18 eV from measured ones on average, or 21% of their mean depth. Any that it didn't find in the gap (5) count as at its edge. The tests of the method as it's run here weren't blind: the calculation, and our rules for which values count, were refined after results on those cases had been seen, though nothing was fitted to them."}, "values": {"host_band_gap_eV": 2.64, "stable_charges": [0], "transition_levels": []}}, "DD-RSH-CAM": {"method": {"name": "DD-RSH-CAM supercell at one k-point, with the atoms relaxed from where r²SCAN left them after a search in PBEsol, and corrected for its size", "program": "Our DFT code, after the semilocal runs in VASP 6.6.1, with our own scripts for the search, the relaxations and the size correction", "known_error": "As it's run here, against 42 measured levels of 3d metals on a site (19 in Si or Ge), this method was 0.23 eV off on average, or 19% of the gap (89% at worst), where guessing mid-gap is 24% off. Any that it didn't find in the gap (7) count as at its edge. That missed our pass mark, since it often mistook the change from one guest to another. It gave no value for 3 more. As it's run here, 27 levels of 3d metals were 0.44 eV from measured ones on average, or 51% of their mean depth. We count that as a miss. Any that it didn't find in the gap (7) count as at its edge. It gave no value for 3 more, which may be the harder ones. The tests of the method as it's run here weren't blind: the calculation, and our rules for which values count, were refined after results on those cases had been seen, though nothing was fitted to them."}, "values": {"host_band_gap_eV": 3.37, "stable_charges": [0], "transition_levels": []}}}, "agreement": "The functionals r²SCAN, HSE06 and DD-RSH-CAM disagree on whether this defect can turn positive (a donor level) or negative (an acceptor level): in r²SCAN it is stable at a charge of +1, 0 and −1; in HSE06 and DD-RSH-CAM at 0. A level counts here however deep it is, and needn't dope the crystal. No level has a value in two of them. These results aren't independent: the hybrids start from r²SCAN's structures and spins, or from each other's, and try no other charge, and r²SCAN takes HSE06's band edges.", "formation_energy_from_the_elements_in_mid_gap": {"about": "The guest comes from its element at 0 K, and any atom that it replaces returns to its own, so no compound limits their chemical potentials. The Fermi level is in the middle of HSE06's gap, and each method has its own lowest charge there. The elements have r²SCAN's structures and magnetic orders in each method, but for weak moments and moves worth under 0.05 eV, and any change that r²SCAN found in a larger supercell is added in each. Unless it's noted otherwise, the r²SCAN and rev-vdW-DF2 values are VASP's, shifted by our DFT code's difference from it on single points in r²SCAN. The HSE06 value comes from the same code and supercells as its levels, with no dispersion forces. The rev-vdW-DF2 value comes from single points in VASP on r²SCAN's structures and spins, at each charge within 0.5 eV of the lowest in r²SCAN. HSE06's and rev-vdW-DF2's formation energies haven't been checked against measurements. HSE06's value rests on elemental Co, and a hybrid is poorly suited to a magnetic metal.", "r²SCAN": {"program": "VASP, shifted towards our DFT code", "charge": 0, "energy_eV": 1.15}, "HSE06": {"program": "our DFT code", "charge": 0, "energy_eV": 0.22, "by_charge_with_fermi_level_at_valence_band_top_eV": {"0": 0.22}}, "rev-vdW-DF2": {"program": "VASP, shifted towards our DFT code", "charge": 0, "energy_eV": 1.73}, "agreement": {"on_the_sign": "they agree", "spread_eV": 1.51, "spread_as_percent_of_the_mean_size": 146}}, "explaining_quantities": {"about": "These are for the first supercell, and the charges that came out stable, except those whose energy is only an estimate. Each functional relaxes from the last one's structure, and stops once it's predicted to gain under 8 meV more (16 in r²SCAN, after its first step), so distances may be a few hundredths of an Å off its own minimum, or still the last one's. One k-point can split bonds that should be equal, by as much as 6% for a soft centre in a narrow gap, and so a splitting of that size doesn't show a real distortion. A guest's move off its site may be false too. Orbitals are Kohn–Sham ones at the supercell's one k-point, which misses the band edges, and count from that functional's own valence-band top with no correction for the cell's charge, so they aren't transition levels. The nearest atoms needn't all be bonded.", "host_band_edges_on_r²SCAN's_structure_with_the_mean_potentials_aligned": {"r²SCAN": {"valence_band_top_eV": 0.0, "conduction_band_bottom_eV": 2.12}, "HSE06": {"valence_band_top_eV": -0.35, "conduction_band_bottom_eV": 2.29}}, "host_static_permittivity_in_r²SCAN_principal_values": [8.8, 8.8, 8.8], "r²SCAN": {"moments_and_shares": "within VASP's atomic spheres", "nearest_atoms_of_the_replaced_atom_Å": {"Se": [2.46, 2.46, 2.47, 2.47]}, "by_charge": {"+1": {"nearest_atoms_Å": {"Se": [2.39, 2.39, 2.39, 2.39]}, "guest_off_its_site_Å": 0.0, "largest_move_of_a_host_atom_Å": 0.09, "the_cell's_moment_μB": 4, "moment_on_the_guest_μB": 2.62, "highest_filled_orbital": {"eV": -0.45, "percent_on_the_guest": 4}, "lowest_empty_orbital": {"eV": 0.04, "percent_on_the_guest": 77}}, "0": {"nearest_atoms_Å": {"Se": [2.44, 2.44, 2.44, 2.44]}, "guest_off_its_site_Å": 0.01, "largest_move_of_a_host_atom_Å": 0.03, "the_cell's_moment_μB": 3, "moment_on_the_guest_μB": 2.46, "highest_filled_orbital": {"eV": -0.1, "percent_on_the_guest": 71}, "lowest_empty_orbital": {"eV": 1.9, "percent_on_the_guest": 87}}, "-1": {"nearest_atoms_Å": {"Se": [2.41, 2.42, 2.46, 2.47]}, "guest_off_its_site_Å": 0.14, "largest_move_of_a_host_atom_Å": 0.08, "the_cell's_moment_μB": 2, "moment_on_the_guest_μB": 1.86, "highest_filled_orbital": {"eV": 2.12, "percent_on_the_guest": 87}, "lowest_empty_orbital": {"eV": 3.56, "percent_on_the_guest": 26}}}}, "HSE06": {"moments_and_shares": "Hirshfeld's and Voronoi's, in our DFT code", "nearest_atoms_of_the_replaced_atom_Å": {"Se": [2.46, 2.46, 2.47, 2.47]}, "by_charge": {"0": {"nearest_atoms_Å": {"Se": [2.46, 2.45, 2.46, 2.46]}, "guest_off_its_site_Å": 0.0, "largest_move_of_a_host_atom_Å": 0.01, "the_cell's_moment_μB": 3, "moment_on_the_guest_μB": 2.63, "highest_filled_orbital": {"eV": -0.39, "percent_on_the_guest": 4}, "lowest_empty_orbital": {"eV": 3.2, "percent_on_the_guest": 72}}}}, "DD-RSH-CAM": {"moments_and_shares": "Hirshfeld's and Voronoi's, in our DFT code", "nearest_atoms_of_the_replaced_atom_Å": {"Se": [2.47, 2.47, 2.47, 2.47]}, "by_charge": {"0": {"nearest_atoms_Å": {"Se": [2.5, 2.5, 2.5, 2.5]}, "guest_off_its_site_Å": 0.0, "largest_move_of_a_host_atom_Å": 0.03, "the_cell's_moment_μB": 3, "moment_on_the_guest_μB": 2.83, "highest_filled_orbital": {"eV": -0.41, "percent_on_the_guest": 2}, "lowest_empty_orbital": {"eV": 4.81, "percent_on_the_guest": 12}}}}}, "structure": {"host": {"relaxed_in": "r²SCAN", "relaxed_by": "our DFT code", "cell": {"a": 5.738}, "sites": [["Mg", "1a", 0, 0, 0], ["Zn", "3c", 0, 0.5, 0.5], ["Se", "4e", 0.2562, 0.2562, 0.2562]], "starting_structure": "an ordered model of a disordered alloy, made by putting other elements into a structure from the Materials Project or the Crystallography Open Database and relaxing it with the learned potential PET-OMat"}, "defect_in_r²SCAN": {"supercell_vectors_Å": [[-5.738, -5.738, 5.738], [-5.738, 5.738, 5.738], [-5.738, 0.0, -11.475]], "the_16_nearest_atoms_from_the_guest_by_charge_Å": {"+1": [["Se", 1.46, -1.33, -1.34], ["Se", 1.45, 1.35, 1.34], ["Se", -1.46, 1.34, -1.34], ["Se", -1.46, -1.33, 1.34], ["Mg", 0.02, -2.85, 2.86], ["Mg", -0.02, -2.85, -2.86], ["Mg", -0.01, 2.86, 2.87], ["Mg", 0.01, 2.86, -2.87], ["Zn", -2.88, -2.88, -0.04], ["Zn", 2.88, -2.88, 0.04], ["Zn", -2.89, 2.88, 0.02], ["Zn", 2.89, 2.88, -0.03], ["Zn", 2.89, -0.02, 2.89], ["Zn", -2.89, -0.02, -2.9], ["Zn", -2.9, 0.04, 2.89], ["Zn", 2.9, 0.04, -2.9]], "0": [["Se", 1.46, 1.38, 1.38], ["Se", -1.46, 1.38, -1.38], ["Se", -1.46, -1.39, 1.38], ["Se", 1.46, -1.39, -1.38], ["Mg", 0.0, 2.86, -2.86], ["Mg", 0.0, 2.86, 2.86], ["Mg", 0.0, -2.86, -2.86], ["Mg", 0.0, -2.86, 2.86], ["Zn", -2.87, 2.86, 0.01], ["Zn", -2.87, -0.01, 2.86], ["Zn", 2.87, 2.86, -0.01], ["Zn", -2.87, -0.01, -2.86], ["Zn", 2.87, -0.01, -2.87], ["Zn", 2.87, -0.01, 2.86], ["Zn", -2.87, -2.88, 0.0], ["Zn", 2.87, -2.88, 0.0]], "-1": [["Se", 1.49, -1.26, -1.41], ["Se", -1.51, -1.23, 1.44], ["Se", -1.45, 1.49, -1.32], ["Se", 1.4, 1.49, 1.38], ["Mg", -0.01, -2.71, -2.83], ["Zn", 2.86, -2.72, -0.01], ["Mg", -0.05, -2.7, 2.88], ["Zn", -2.89, -2.7, 0.07], ["Zn", -2.86, 0.19, -2.8], ["Zn", 2.81, 0.19, 2.86], ["Zn", 2.86, 0.12, -2.85], ["Mg", -0.05, 2.97, -2.8], ["Zn", 2.81, 2.96, 0.07], ["Zn", -2.91, 0.11, 2.9], ["Zn", -2.86, 2.96, 0.0], ["Mg", -0.01, 2.97, 2.86]]}}}, "notes": {"on all the methods": ["Charges from +3 to −3 were calculated, in a supercell of 48 atoms whose images lie 9.9 Å apart. There, at one mean-value k-point, away from Γ, VASP relaxed 48 defect structures with PBEsol, and then, with r²SCAN, the best at each charge that the defect held. A relaxation stops, often at its first step in the second functional, once it is predicted to gain under 4 meV more in the first or 8 meV in the second (16 after its first step), and that gain is counted. One that runs out of steps may have up to 50 meV left. The size correction (after Kumagai and Oba) uses a static permittivity of 8.8. Of the structures in PBEsol, 16 began from random distortions, at charges of +2, +1, 0 and −1. Where PBEsol left other forms near the best there, the lowest few were relaxed in r²SCAN too. That stage found no clearly lower state that is counted.", "With r²SCAN, VASP also ran the states that are stable or nearly so in a larger supercell, of 96 atoms whose images lie 14.1 Å apart, but at a charge of +1, a carrier that was held in the first cell didn't stay localised there by our test, which can be too strict. So they all keep the first cell's energies, of which that state's is less sure than usual.", "Only the nearest neighbours are listed, so longer bonds may be left out.", "Every value leaves out spin–orbit coupling, which in r²SCAN narrows the host's gap by 0.12 eV (6%).", "The host was relaxed with its symmetry kept. On a coarser k-mesh that both codes took, VASP's gap with the supercell's PAW files differs from our DFT code's in HSE06 by −0.017 eV (−0.7%), and in DD-RSH-CAM by −0.040 eV (−1.2%).", "DD-RSH-CAM's share of exact exchange comes from the electronic permittivity in r²SCAN, and wasn't made self-consistent. Fitted to the screening in the random-phase approximation on r²SCAN's bands, its inverse range is 1.21 Å⁻¹.", "The search can still miss a lower structure. In 91 settled defects of a random sample, twelve further random starting structures at each charge that they held lowered the least energy at some Fermi level by over 0.1 eV in 11, in r²SCAN's first supercell. The median of those falls was 0.4 eV (17% of the gap), and the largest 1.9 eV. Counting unstable charges too, 27 of 424 states fell by over 0.1 eV. This record's values include no such further random structures.", "To scale any error here, 0.1 eV is 3.8% of this crystal's gap in HSE06. The tests and other runs of ours that the methods' notes cite mostly used earlier builds of the programs."], "on r²SCAN": ["Aligned by the mean electrostatic potential, HSE06's valence-band top lies 0.35 eV below r²SCAN's, and its conduction-band bottom 0.17 eV above r²SCAN's, whose gap is 2.12 eV with the supercell's settings. Unless it is said below, a deep level stays put while those edges move, so its depth changes by that edge's shift.", "At a charge of +1, with four unpaired electrons and 76% of the atoms' spin on one Co, it has 4 Se at 2.39 Å, where Zn had 4 Se at 2.46 Å. At a charge of 0, with three unpaired electrons and 90% of the atoms' spin on one Co, it has 4 Se at 2.44 Å, where Zn had 4 Se at 2.46 Å. At a charge of −1, with two unpaired electrons and 97% of the atoms' spin on one Co, it has 4 Se at 2.41 to 2.47 Å, where Zn had 4 Se at 2.46 Å.", "These energies put the crystal 14 meV per atom above its competing phases of other formulas, which is within the functional's error, so it is taken as level with them, which narrows the chemical potentials' range or fixes them.", "At a charge of −1 the defect can capture a hole from the valence-band top, which frees 2.47 eV. The atoms then move, by 2.3 amu^½ Å in mass-weighted distance, and give 0.23 eV to phonons, so the emission peaks at 2.24 eV. Of that relaxation, 0.11 eV is the correction for the cell's size, mostly for the ions' polarisation beyond it. The motion and its forces are only those within the cell. By the forces that set off that motion, the phonons' mean energy is 25 meV, and so the Huang–Rhys factor is 9.3. That makes the band 0.18 eV wide at half its height in the cold, and 0.27 eV at 300 K. The two states' parabolas cross 5.4 eV up, which is the classical barrier to capture without light. Any error in HSE06's gap passes into these energies. Stiff modes rule the phonons' mean energy, so the Huang–Rhys factor is a lower bound. This isn't the light of a transition within Co's own d or f shells, which wasn't calculated. In our tests of an earlier version of this method in GaN, emission peaks were 0.15 to 0.9 eV too low, or 4 to 26% of its gap.", "Where Co has a partly filled d or f shell, its levels are less sure, since r²SCAN misplaces such a shell.", "These numbers aren't settled, and are only for information. With the Fermi level at the valence-band top, the formation energy came out at 0.53 eV at a charge of +2.", "With the Fermi level at the valence-band top, the formation energy is 1.58 eV at a charge of +3, 6.97 eV at −2 and 11.56 eV at −3. By these runs those charges are never stable, and in a larger cell the defect may not keep them.", "With the Fermi level less than 0.07 eV below the conduction-band bottom its energy is below zero, so it would form until it had pushed the Fermi level back.", "The level (+1/0) lies inside r²SCAN's own valence band, and would leave the gap if it moved with that edge to HSE06's. The level (0/−1) lies inside r²SCAN's own conduction band, and would leave the gap if it moved with that edge to HSE06's. The level (+1/0) lies so near the valence-band top that the charge +1 may not be stable. HSE06 often makes so wide a gap too narrow, by a few tenths of an eV or, in the widest, by over 2 eV, so levels may lie further from one edge or both than is given, and one just inside the true gap may be missed. The edges' error also passes into the formation energies of charged states, and of those with a shallow or localised carrier.", "The chemical potentials rest on energies at 0 K in r²SCAN, by our DFT code, of the elements, the host and any competing phases, each relaxed within its symmetry and searched for lower magnetic states in small cells. Those phases were picked from lists of known and predicted crystals by earlier calculations and learned potentials' estimates, so one may have been missed. Unmeasured cells that seem to be only the host with a little of the guest weren't counted.", "The formation energy depends only on the difference between the two chemical potentials, and other pairs may give the same."], "on HSE06": ["Our DFT code then relaxed the perfect cell and seven of the defect's structures in HSE06, on the same lattice. The perfect cell's atoms hardly moved. The valence-band top and the gap of 2.64 eV are HSE06's by our DFT code for the crystal's own cell, whose atoms were relaxed likewise, but on a k-mesh and with its symmetry kept. That hardly changed the gap.", "At each structure's end our DFT code searched for a lower electronic state, with the net spin free. The atoms were held in that search, so it can miss a state that is lower only once they have moved. At a charge of +3 it found a state 0.27 eV lower, with a net moment of 0.0 μB, which isn't counted, since a carrier is in a band or a wide orbital there, which gains too much by exchange with itself in so small a cell. At a charge of −3 it found a state 0.43 eV lower, with a net moment of 0.0 μB, which isn't counted, since a carrier is in a band or a wide orbital there, which gains too much by exchange with itself in so small a cell.", "The defect is neutral at every Fermi level, with no level found in the gap. No positive state was found to be stable in the gap (though the crossing (+1/0) lies only 0.46 eV inside the valence band). No negative state was found to be stable in the gap (though the crossing (0/−1) lies only 0.06 eV inside the conduction band).", "Counting from the valence-band top, the study from r²SCAN's energies, in the same gap, has (+1/0) at 0.06 eV; (0/−1) at 2.47 eV.", "At a charge of 0, with three unpaired electrons and 88% of the atoms' spin on one Co, it has 4 Se at 2.46 Å, where Zn had 4 Se at 2.46 Å.", "In HSE06 some of the charge is in a band at a charge of +2 and −2, so those are left out.", "The defect's own relaxation in HSE06 gained 0.05 eV at +3, 0.01 eV at +1, 0.01 eV at 0, 0.01 eV at −1 and 0.01 eV at −3.", "Where Co has a partly filled d or f shell, its levels are less sure, since its starting structures and spins come from semilocal functionals, and a hybrid too can misplace such a shell.", "HSE06 often makes so wide a gap too narrow, by a few tenths of an eV or, in the widest, by over 2 eV, so levels may lie further from one edge or both than is given, and one just inside the true gap may be missed."], "on DD-RSH-CAM": ["Our DFT code then relaxed the perfect cell and seven of the defect's structures in DD-RSH-CAM, on the same lattice. The perfect cell's atoms moved by up to 0.02 Å, which gained 0.03 eV, and the defect's structures were given the same moves beforehand. The valence-band top and the gap of 3.37 eV are DD-RSH-CAM's by our DFT code for the crystal's own cell, whose atoms were relaxed likewise, but on a k-mesh and with its symmetry kept. That widened the gap by 0.01 eV. DD-RSH-CAM's share of exact exchange falls from 100% at short range to 17% at long range, which is the inverse of the crystal's electronic permittivity, and is half way between at 0.4 Å.", "At each structure's end our DFT code searched for a lower electronic state, with the net spin free. The atoms were held in that search, so it can miss a state that is lower only once they have moved. At a charge of +1 it found a state 0.11 eV lower, with a net moment of 4.0 μB, which isn't counted, since a carrier is in a band or a wide orbital there, which gains too much by exchange with itself in so small a cell. At a charge of −3 the state that counts is that search's, with two unpaired electrons, and lies 2.34 eV below the state with no net spin from which the search began, which is part of its gain on relaxing.", "The defect is neutral at every Fermi level, with no level found in the gap. No positive state was found to be stable in the gap (though the crossing (+1/0) lies only 0.46 eV inside the valence band). No negative state was found to be stable in the gap.", "Counting from the valence-band top, the study from r²SCAN's energies, in HSE06's gap of 2.6 eV, has (+1/0) at 0.06 eV; (0/−1) at 2.47 eV. That puts (+1/0) 2.58 eV and (0/−1) 0.17 eV below HSE06's conduction-band bottom.", "At a charge of 0, with three unpaired electrons and 95% of the atoms' spin on one Co, it has 4 Se at 2.50 Å, where Zn had 4 Se at 2.47 Å.", "In DD-RSH-CAM some of the charge is in a band at a charge of +3, +2 and −2, so those are left out.", "The defect's own relaxation in DD-RSH-CAM gained 0.10 eV at +1, 0.03 eV at 0, 0.03 eV at −1 and 2.88 eV at −3.", "Where Co has a partly filled d or f shell, its levels are less sure, since its starting structures and spins come from semilocal functionals, and a hybrid too can misplace such a shell."]}, "run_times": ["HSE06 single point, with a search for lower states, in our DFT code (48 atoms): 208 s on 8 vCPUs (AMD EPYC).", "HSE06 relaxation, with a search for lower states, in our DFT code, 8 runs (48 atoms): 92 to 2,336 s each on 8 vCPUs (AMD EPYC, Intel Xeon).", "HSE06 band edges of the host in our DFT code, 2 runs (8 atoms): 11 s each on 16 vCPUs (AMD EPYC).", "HSE06 relaxation of the host's own cell in our DFT code (8 atoms): 14 s on 8 vCPUs (AMD EPYC).", "DD-RSH-CAM single point, with a search for lower states, in our DFT code (48 atoms): 664 s on 8 vCPUs (Intel Xeon).", "DD-RSH-CAM relaxation, with a search for lower states, in our DFT code, 9 runs (48 atoms): 188 to 12,107 s each on 8 vCPUs (AMD EPYC, Intel Xeon).", "DD-RSH-CAM band edges of the host in our DFT code, 2 runs (8 atoms): 29 to 48 s each on 16 vCPUs (Intel Xeon).", "DD-RSH-CAM relaxation of the host's own cell in our DFT code (8 atoms): 32 s on 8 vCPUs (Intel Xeon).", "HSE06 single point of a reference in our DFT code, 2 runs (2 atoms): 23 to 239 s each on 8 vCPUs (AMD EPYC).", "r²SCAN single point, with a search for lower states, in our DFT code, 4 runs (48 atoms): 92 to 622 s each on 8 vCPUs (AMD EPYC, Intel Xeon).", "r²SCAN single point of a reference in our DFT code, 2 runs (2 atoms): 8 to 28 s each on 8 vCPUs (AMD EPYC)."]}